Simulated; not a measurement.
{"formula": "AgPdO2", "space_group": "Pmna", "property": "refractive index and optical absorption", "method": {"name": "r²SCAN by independent particles, moved to HSE06's gap, without excitons, local fields, phonons or spin–orbit coupling", "program": "dft", "known_error": "We have no test on magnets, and in our tests on 54 other crystals with direct gaps over 1.2 eV, it missed the refractive index measured below the gap by 3% on average."}, "notes": ["The onsets share the error of HSE06's gap. We have no test on such magnets, and in our tests on 44 magnetic insulators of 3d metals HSE06 missed the measured gap by 0.7 eV on average.", "The remaining notes are on the crystal's structure and ground state.", "r²SCAN can choose the wrong magnetic order, or give one to a crystal that really has none."], "caution": "Some of these results are doubtful; see the notes after them.", "values": {"refractive_index_at_long_wavelengths": 3.8, "electronic_permittivity": 14.5, "refractive_index_at_589_nm": 1.41, "refractive_index_at_589_nm_by_polarisation": {"along a": 2.34, "along b": 1.0, "along c": 0.8}, "birefringence_at_long_wavelengths": 0.279, "birefringence_at_589_nm": 1.542, "abbe_number": null, "onset_of_direct_absorption_at_1_per_μm_eV": 1.52, "onset_above_band_gap_eV": 0.1, "onset_of_direct_absorption_at_10_per_μm_eV": 1.56, "direct_absorption_at_589_nm_per_μm": 25, "efficiency_of_an_ideal_solar_cell_0.5_μm_thick_by_direct_absorption_percent": 29.1}, "structure": {"cell": {"a": 5.464, "b": 4.463, "c": 4.418}, "sites": [["Ag", "2a", 0, 0, 0], ["Pd", "2c", 0.5, 0.5, 0], ["O", "4g", 0.25, 0.2763, 0.25]], "relaxed_in": "r²SCAN", "starting_structure": "a calculated one from the Alexandria database"}, "ground_state": {"method": "r²SCAN", "program": "dft", "energy_above_hull_meV_per_atom": 52, "magnetic_order": "antiferromagnetic"}, "notes_on_the_results": {"notes": ["Every transition is moved up by 1.24 eV, which makes the least direct gap 1.52 eV, as in HSE06. The band gap in HSE06 is 1.42 eV, and without phonons nothing is absorbed between the two.", "The transition across r²SCAN's least direct gap is weak: its Kane energy 2|p|²/m is 0.01 eV, as a mean over polarisations (0.00 along a, 0.04 along b and 0.00 along c). No transition at that point up to 3.0 eV higher has a mean Kane energy of 1 eV. But absorption is strong just above that gap, so the transition across the least direct gap doesn't describe the edge.", "The polarisations' onsets lie close together: their spread, from where one reaches 1 per μm to where all do, is 0.04 eV.", "Up to 9 eV, the mean ε₂, smoothed by 0.1 eV, has peaks of 45 at 1.7 eV, 11 at 2.6 eV and 7.4 at 7.0 eV.", "Light of 589 nm lies above the direct gap, so the index there is the real part of a complex one, which we haven't tested and which can change fast with the wavelength. The mean index rises by 1.5949 from 656 to 486 nm, for an Abbe number of 0.3, which doesn't count, since the crystal absorbs at or near those wavelengths.", "Sunlight (AM1.5G) offers 32.0 mA/cm² above the band gap of 1.42 eV, of which a film 500 nm thick on a mirror, with no reflection at its front, absorbs 28.2 by direct transitions. With only the radiative loss of a perfect absorber with that gap, a film's efficiency would be 29.1%. That is as uncertain as the absorption near the edge.", "The shift exceeds the gap that it corrects, so the strength of the absorption near the edge is uncertain. Where that absorption is strong, the index is uncertain too, even at long wavelengths. In a magnet one shift for all transitions is crude, and those within an ion's own shell, which colour many such crystals, are missing.", "The remaining notes are on the crystal's structure and ground state.", "The crystal lies 52 meV per atom above another structure of this formula, one from the Materials Project in space group P2/m.", "In r²SCAN, a gap as narrow as this crystal's is often half the real one, or less."]}, "run_times": {"this_property": ["HSE06 single point with band energies (16 atoms, 32 k-points, bands at 5 k-points, spin-polarised): 72 s on 16 vCPUs (Intel Xeon).", "r²SCAN single point with independent-particle optics (16 atoms, 384 k-points, 192-point k-mesh for the optics, 166 bands, k·p interpolation between the k-points, spin-polarised): 1.8 min on 16 vCPUs (Intel Xeon).", "r²SCAN single point with independent-particle optics (16 atoms, 384 k-points, 1 k-point for the optics, 39 empty bands, spin-polarised): 43 s on 16 vCPUs (Intel Xeon).", "Together these used 59 vCPU-minutes."]}}